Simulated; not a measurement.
{"material": "Ca", "structure_type": "space group P6_3/mmc", "space_group": "P6_3/mmc (194)", "method": "Plane-wave PAW DFT, on a perfect, fully ordered crystal. r²SCAN, PBEsol and RPBE each relaxed it at 0 K within its space group, and searched its primitive cell for a lower electronic or magnetic state. Each keeps its own lattice. The main method is r²SCAN, whose lattice and moments any further method takes, with no such search. Spin–orbit coupling is left out unless it's named. The linearised Boltzmann equation was solved with harmonic phonons and their couplings from density-functional perturbation theory. It leaves out thermal expansion, anharmonicity, defects, and scattering by other electrons or by spins. A mean resistivity is that of the mean conductivity. A mean free path is the Fermi surface's ρλ over the resistivity, unless it's weighted by the current.", "lab_check": "This method passed its lab check on elemental metals. At room temperature the main method differed from the measured phonon-limited resistivities of 7 nonmagnetic cubic metals by 8% on average (6 too low), and gave no value for one hexagonal one. In the one magnet, whose scattering by spins it leaves out, it was 55% too low. It differed from less certain values for Ru by 13% on average (all too low).", "conventional_cell_by_method": {"r²SCAN": {"a_A": 3.9343, "c_A": 6.4772, "stress_left_GPa": 0.4}, "PBEsol": {"a_A": 3.8493, "c_A": 6.357}, "RPBE": {"a_A": 3.9734, "c_A": 6.5342}}, "primitive_cell_in_r²SCAN": {"vectors_A": [[3.9343, 0.0, 0.0], [-1.9671, 3.4072, 0.0], [0.0, 0.0, 6.4772]], "fractional_sites": [["Ca", 0.3333, 0.6667, 0.25], ["Ca", 0.6667, 0.3333, 0.75]]}, "doubts": ["Some of these results are doubtful; see the notes after them."], "by_method": {"r²SCAN": {"resistivity_uohm_cm": {"295 K": {"along a": 8.72, "along c": 6.94, "mean": 8.03}, "373 K": {"along a": 10.4, "along c": 8.37, "mean": 9.62}, "673 K": {"along a": 15.7, "along c": 13.0, "mean": 14.7}}, "at_295_K": {"mean_free_path_nm": {"along a": 20.4, "along c": 20.3}, "current_weighted_mean_free_path_nm": {"along a": 26.3, "along c": 24.4}}, "on_the_0_K_Fermi_surface": {"electron_phonon_coupling": 0.143, "transport_coupling": {"along a": 0.123, "along c": 0.131}, "log_mean_phonon_meV": 10.5, "squared_plasma_energy_eV2": {"along a": 13.1, "along c": 18.4}}}, "PBEsol": {"resistivity_uohm_cm": {"295 K": {"along a": 9.03, "along c": 7.42, "mean": 8.42}, "373 K": {"along a": 11.5, "along c": 9.5, "mean": 10.8}, "673 K": {"along a": 19.8, "along c": 17.0, "mean": 18.8}}, "at_295_K": {"mean_free_path_nm": {"along a": 28.6, "along c": 20.8}, "current_weighted_mean_free_path_nm": {"along a": 32.6, "along c": 23.4}}, "on_the_0_K_Fermi_surface": {"electron_phonon_coupling": 0.0779, "transport_coupling": {"along a": 0.0641, "along c": 0.095}, "log_mean_phonon_meV": 12.1, "squared_plasma_energy_eV2": {"along a": 8.21, "along c": 14.4}}}, "RPBE": {"resistivity_uohm_cm": {"295 K": {"along a": 8.5, "along c": 6.56, "mean": 7.74}, "373 K": {"along a": 10.3, "along c": 8.01, "mean": 9.38}, "673 K": {"along a": 16.1, "along c": 13.2, "mean": 15.0}}, "at_295_K": {"mean_free_path_nm": {"along a": 24.6, "along c": 22.5}, "current_weighted_mean_free_path_nm": {"along a": 32.9, "along c": 27.1}}, "on_the_0_K_Fermi_surface": {"electron_phonon_coupling": 0.131, "transport_coupling": {"along a": 0.107, "along c": 0.119}, "log_mean_phonon_meV": 10.1, "squared_plasma_energy_eV2": {"along a": 9.81, "along c": 15.7}}}}, "mean_resistivity_at_295_K": {"range_across_methods_as_percent_of_their_mean": 8.5, "over_copper's_in_the_same_functional": {"r²SCAN": 4.84, "PBEsol": 5.19, "RPBE": 4.15}}, "convergence_in_r²SCAN_at_295_K": {"meshes": {"electrons": [16, 16, 10], "phonons": [4, 4, 2], "scattering": [16, 16, 12]}, "compared_with": {"electrons": [24, 24, 15], "phonons": [6, 6, 3], "scattering": [24, 24, 18]}, "largest_change_of_the_resistivity_along_an_axis_percent": 0.3}, "notes_on_the_results": {"doubts": ["In r²SCAN the search found a spin-polarised state 20 meV an atom lower, with next to no net moment on any atom. It wasn't taken, so the values are those of the state without spin. r²SCAN tends to overstate metals' magnetism, so the real crystal may have no such state."]}, "run_times": ["r²SCAN relaxation of the crystal, with a search for lower electronic states, in the DFT code (2 atoms): 75 s on 32 vCPUs (Intel Xeon).", "PBEsol relaxation of the crystal, with a search for lower electronic states, in the DFT code (2 atoms): 12 s on 32 vCPUs (AMD EPYC).", "RPBE relaxation of the crystal, with a search for lower electronic states, in the DFT code (2 atoms): 38 s on 32 vCPUs (Intel Xeon).", "r²SCAN phonons and phonon-limited resistivity, in the DFT code, 2 runs (2 atoms): 283 to 383 s each on 32 vCPUs (Intel Xeon).", "PBEsol phonons and phonon-limited resistivity, in the DFT code, 2 runs (2 atoms): 91 to 264 s each on 32 vCPUs (AMD EPYC, Intel Xeon).", "RPBE phonons and phonon-limited resistivity, in the DFT code, 2 runs (2 atoms): 118 to 193 s each on 32 vCPUs (AMD EPYC, Intel Xeon).", "r²SCAN phonons and phonon-limited resistivity, in the DFT code (2 atoms): 81 s on one H100."]}